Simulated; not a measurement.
{"formula": "Cs3TiF6", "space_group": "Immm", "property": "band gap", "method": {"name": "HSE06, without phonons or spin–orbit coupling", "program": "dft", "known_error": "In our tests on 44 magnetic insulators of 3d metals, HSE06 missed the measured gap, mostly an edge of absorption, by 0.7 eV on average, and was usually too wide."}, "notes": ["Excitations within a partly filled d shell can absorb light far below this gap.", "Coordinates of k are in the reciprocal axes of the conventional cell.", "The remaining notes are on the crystal's structure and ground state.", "r²SCAN+U can choose the wrong magnetic order, or give one to a crystal that really has none.", "A U can give moments to a compound with one d electron that really has none, as it does the metal SrVO₃, and VO₂, whose ions really pair.", "With a U, an order of the d orbitals can distort a crystal far more than it really does."], "caution": "The crystal's structure or ground state is in some doubt; see the notes after the results.", "values": {"band_gap_eV": 3.19, "gap_type": "direct", "valence_top_at": "zone-boundary point k = (0, 0, 1)", "conduction_bottom_at": "zone-boundary point k = (0, 0, 1)", "least_direct_gap_eV": 3.19, "sizes_of_the_largest_moments_within_atomic_spheres_μB": {"Ti": 0.72}}, "structure": {"cell": {"a": 6.588, "b": 6.89, "c": 9.606}, "sites": [["Cs", "2a", 0, 0, 0], ["Cs", "4j", 0.5, 0, 0.2564], ["Ti", "2c", 0.5, 0.5, 0], ["F", "4i", 0, 0, 0.2912], ["F", "8n", 0.2926, 0.2944, 0]], "relaxed_in": "r²SCAN+U (U = 1.4 eV on Ti)", "starting_structure": "a calculated one from the Materials Project"}, "ground_state": {"method": "r²SCAN+U", "program": "dft", "energy_above_hull_meV_per_atom": 0, "band_gap_eV": 1.94, "magnetic_order": "ferromagnetic", "kind_of_order_is_decided_in_this_method": false}, "notes_on_the_results": {"notes": ["Both edges belong to the majority spin.", "The remaining notes are on the crystal's structure and ground state.", "The crystal's relaxation began in space group Fm-3m with 10 atoms in the primitive cell, and didn't keep that symmetry.", "The magnetic order is undecided, since the lowest states are too close to rank with confidence."]}, "run_times": {"this_property": ["HSE06 single point with band energies (10 atoms, 45 k-points, bands at 5 k-points, spin-polarised): 40 s on 16 vCPUs (Intel Xeon)."]}}